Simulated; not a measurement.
{"formula": "CaFeRhAs2", "space_group": "I-4m2", "property": "Bader charges", "method": {"name": "r²SCAN, with Bader's analysis of the density", "program": "our DFT code", "known_error": "In our tests on over 100 crystals, our DFT code's and VASP's mean charges of an element differed by 0.01 e in the median, and by about 0.3 e at most, in perchlorates, where our DFT code's match a calculation with all the electrons."}, "notes": ["A Bader charge is not an oxidation state: in a salt it's usually smaller, and in an alloy it also counts how the atoms share the space.", "Our own script averages the atoms' charges, and gives any maximum of the density on a bond between two like atoms of a non-metal or metalloid to those atoms.", "Electrons between the atoms, as in an electride, count as an atom's unless the density has a maximum there.", "The remaining notes are on the crystal's structure and ground state.", "r²SCAN puts the magnetic metals Cr, Fe and Co too low in energy beside many of their compounds, so one that has been made can seem unstable, most of all where that element is among its competing phases.", "r²SCAN can give a metal moments that are too large, or that the real one lacks, and can choose the wrong order."], "caution": "The crystal's structure or ground state is in some doubt; see the notes after the results.", "structure": {"cell": {"a": 4.137, "c": 10.545}, "sites": [["Ca", "2a", 0, 0, 0], ["Fe", "2c", 0, 0.5, 0.25], ["Rh", "2d", 0, 0.5, 0.75], ["As", "4e", 0, 0, 0.3686]], "relaxed_in": "r²SCAN", "starting_structure": "a calculated one, made by putting other elements into a structure from the Materials Project or the Crystallography Open Database and relaxing it with the learned potential PET-OMat"}, "values": {"mean_charges_e": {"Ca": 1.44, "Fe": 0.45, "Rh": -0.55, "As": -0.67}, "mean_basin_volumes_Å3": {"Ca": 13.9, "Fe": 13.0, "Rh": 19.4, "As": 22.0}}, "ground_state": {"method": "r²SCAN", "program": "our DFT code", "energy_above_hull_meV_per_atom": 69, "magnetic_order": "antiferromagnetic"}, "notes_on_the_results": {"notes": ["The remaining notes are on the crystal's structure and ground state.", "In its magnetic order, a distortion strains the crystal by up to 0.2%, which is averaged out in the structure that is given."]}, "run_times": {"this_property": ["Our DFT code, r²SCAN single point with Bader charges (10 atoms, 560 k-points, spin-polarised): 85 s on 16 vCPUs (AMD EPYC)."]}}